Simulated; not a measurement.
{"formula": "BaAgAs", "space_group": "P6_3/mmc", "property": "core-level binding energy in X-ray photoemission", "of": {"line": "As 3d5/2"}, "method": {"name": "HSE06 without the valence electrons' spin–orbit coupling, with a core electron taken out of one atom in a supercell of 54 atoms, and the valence electrons relaxed (ΔSCF)", "program": "dft", "known_error": "In our tests without moments, this calculation in HSE06 put 15 measured lines of elements past Ti too low by 0.4 to 2.8 eV, so only differences between one element's crystals should be set against measurements."}, "notes": ["The hole leaves the supercell charged. The DFT code adds 0.15 eV for its periodic images, with the electrons' permittivity of 8.3 to 14.7 that it gives in r²SCAN.", "Counted from the valence band's top, an energy tells as much of that top as of the atom's charge, and a spectrum that is counted from the Fermi level would lie higher.", "The energies are the calculation's own, with no measured line to set their scale. In the supercell, the DFT code's search for a lower state of the electrons was off. Satellites, vibrations and surfaces are left out."], "caution": "The crystal's structure or ground state is in some doubt; see the notes after the results.", "values": {"binding_energy_from_the_valence_band_top_eV": 39.92, "counted_from": "the valence band's top"}, "structure": {"cell": {"a": 4.608, "c": 8.907}, "sites": [["Ba", "2a", 0, 0, 0], ["Ag", "2c", "1/3", "2/3", 0.25], ["As", "2d", "1/3", "2/3", 0.75]], "relaxed_in": "r²SCAN+rVV10", "starting_structure": "a measured one from the Crystallography Open Database"}, "ground_state": {"method": "r²SCAN+rVV10", "program": "dft", "energy_above_hull_meV_per_atom": 0, "magnetic_order": "none"}, "notes_on_the_results": {"notes": ["The same calculation in plain r²SCAN gives 40.96 eV. Part of that difference is the core's own, and alike in all of the element's crystals.", "The remaining notes are on the crystal's structure and ground state.", "In r²SCAN+rVV10, a gap as narrow as this crystal's is often half the real one, or less."]}, "run_times": {"this_property": ["HSE06 single point (6 atoms, 54 k-points): 53 s on 16 vCPUs (AMD EPYC).", "r²SCAN DFPT permittivity and Born charges with their ground state (6 atoms, 256 k-points, 1,024-point non-uniform k-mesh for the field's response in a reduced basis): 85 s on 16 vCPUs (AMD EPYC).", "pydefect, image-charge correction: 2 s on 4 vCPUs (AMD EPYC).", "HSE06 ΔSCF core-level binding energy from a ground state and a spin-polarised core-hole run (54 atoms, 6 k-points): 70 min on 32 vCPUs (Intel Xeon).", "r²SCAN+rVV10 single point (6 atoms, 54 k-points): 8 s on 4 vCPUs (Intel Xeon).", "r²SCAN single point (6 atoms, 54 k-points): 3 s on 4 vCPUs (AMD EPYC).", "r²SCAN ΔSCF core-level binding energy from a ground state and a spin-polarised core-hole run (54 atoms, 6 k-points): 3.6 min on 16 vCPUs (Intel Xeon).", "Together these used 39 vCPU-hours."]}}